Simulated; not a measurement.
{"formula": "YAlTeO6", "space_group": "P-31c", "property": "effective masses", "method": {"name": "r²SCAN without spin–orbit coupling or phonons, as the bare bands' conductivity masses, averaged over each edge's carriers at 300 K", "program": "The DFT code and BoltzTraP2 26.3.1", "known_error": "We have no test on bands as narrow as its holes', whose masses depend strongly on the functional, and whose real carriers often hop as small polarons, while in our tests the electrons' masses of 12 semiconductors were 8% off HSE06's."}, "notes": ["A carrier's mass is the harmonic mean over directions.", "The distance to the next band is the least at one k-point, among the states within 0.1 eV of the edge.", "Coordinates of k are in the reciprocal axes of the conventional cell.", "The remaining notes are on the crystal's structure and ground state.", "The gap in r²SCAN is typically 20 to 30% too narrow, by our tests."], "values": {"electron_mass_mₑ": 0.62, "electron_masses_by_direction_mₑ": {"in the ab plane": 0.56, "along c": 0.8}, "electron_density_of_states_mass_mₑ": 0.6, "effective_density_of_conduction_states_at_300_K_per_cm3": 1.2e+19, "conduction_bottom_at": "Γ", "distance_to_the_next_conduction_band_eV": 0.51, "hole_mass_mₑ": 4.1, "hole_masses_by_direction_mₑ": {"in the ab plane": 5.6, "along c": 2.7}, "hole_density_of_states_mass_mₑ": 13, "effective_density_of_valence_states_at_300_K_per_cm3": 1.2e+21, "valence_top_at": "near k = (0.21, 0.17, 0.07)", "distance_to_the_next_valence_band_eV": 0.0}, "structure": {"cell": {"a": 5.017, "c": 9.79}, "sites": [["Y", "2b", 0, 0, 0], ["Al", "2c", "1/3", "2/3", 0.25], ["Te", "2d", "2/3", "1/3", 0.25], ["O", "12i", 0.002, 0.3666, 0.1421]], "relaxed_in": "r²SCAN", "starting_structure": "a calculated one from the Alexandria database"}, "ground_state": {"method": "r²SCAN", "program": "dft", "energy_above_hull_meV_per_atom": 0, "magnetic_order": "none"}, "run_times": {"this_property": ["r²SCAN single point with band energies, 2 runs (18 atoms, 48 k-points): 5 s (bands at 1 k-point) and 13 s (bands at 40 k-points) on 4 vCPUs (AMD EPYC).", "r²SCAN single point with band energies, 4 runs (18 atoms, 48 k-points): from 9 s (bands at 131 k-points) to 17 s (bands at 320 k-points) on 16 vCPUs (AMD EPYC), summing to 50 s.", "BoltzTraP2, band interpolation and Boltzmann transport (18 atoms, 9 bands, 380 irreducible k-points): 8 s on 4 vCPUs (Intel Xeon).", "Together these used 15 vCPU-minutes."]}}